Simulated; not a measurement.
{"compound": "Hf(C5Me5)(C9H13N2)(Me)2", "formula": "C21H34HfN2", "g_per_mol": 493.0, "ligands_with_charges_guessed_from_their_bond_lengths": {"C5Me5": "Cc1c(C)c(C)[c-](C)c1C, bound by 5 C", "C9H13N2": "CC(C)(C)N=Cc1ccc[n-]1, bound by 2 N", "Me": "[CH3-], bound by 1 C"}, "crystal": "The start is a measured structure (at 120 K, Yasumoto et al., 2013, doi:10.1039/c2dt32481d; COD 7021333). As it's used here, it's in P2_1/c and is made of molecules, with 4 C21H34HfN2 in a primitive cell.", "method": "Plane-wave PAW DFT in VASP 6.6.1, at 520 eV, without spin–orbit coupling. rev-vdW-DF2 relaxed the crystal, with its cell and in its starting symmetry unless a mode at Γ proved clearly unstable, and the free molecule. r²SCAN-D4, r²SCAN+rVV10 and, in all but the dearest crystals, PBE0-D4 are single points on those structures. The compound is taken to stay this crystal and to evaporate whole: melting, other crystal forms, the loss of a ligand and decomposition weren't calculated, so a value doesn't show that it can be sublimed. Each molecule is in a cube that keeps it over 9 Å from its images, with a dipole correction. The crystal's k-mesh is 2×1×1 for its energies, in a primitive cell of 8.3×14.6×17.6 Å, and repeats over at least 10.5 Å for its relaxation. PBE0's exact exchange is cut off at 7 Å in both phases. No larger or smaller molecule was tried in the vapour. Its vibrations weren't calculated, so it has no vapour pressure, and the crystal's stability is untested.", "known_errors": ["In a check against measurements, rev-vdW-DF2 met our marks for enthalpies and temperatures, but missed our mark for changes between like compounds. They're mostly halides, carbonyls, cyclopentadienyls and β-diketonates, with no amide or alkoxide. Some vibrations, single points and gases' shapes were redone after its first scores.", "On 69 measured crystals the enthalpy's mean error was 13% in rev-vdW-DF2, 13% in r²SCAN-D4, 19% in r²SCAN+rVV10 and 11% in PBE0-D4, with biases of +8%, +3%, +17% and +3%. Part of that is the measurements', as two of one compound differ by 13% on average, in the 39 that have several. In rev-vdW-DF2 the change between 92 like pairs was off by 14 kJ/mol (81% of its mean size), with the right sign in 40 of the 53 changes of 10 kJ/mol or more.", "On 29, the kelvins at which a measured pressure is reached were off by 8%, 12%, 8% and 12%, in that order of methods, and the pressures by a mean 1.0, 1.6, 1.0 and 1.7 powers of ten. For the 16 metal-organics, hypothetical packings included, log10 of the calculated pressure over the measured one averaged +1.2, +1.9, +0.1 and +2.4, and 9 M(acac)3's entropies of sublimation were 12 to 20% too high, which r²SCAN+rVV10's high enthalpies offset.", "Hypothetical packings were off by 24% in 25 enthalpies and 15% in 6 temperatures, in rev-vdW-DF2. The worst temperature, ZrBr4's, was off by -44%.", "A second DFT program, our DFT code, repeated 44 early crystals' static energies on the same structures. It differed by a mean 1.5% in r²SCAN+rVV10, but was always lower in rev-vdW-DF2: by 4 to 7% for compounds with carbon, and by up to 18% for halides.", "In small crystals, 680 eV (six tested) or finer grids (five) moved the static energies by 0.6% at most. Another 3 Å on the least vacuum and the mesh's least repeat (eleven) moved them by up to 0.3%, or 2% in SbI3. A larger cell for the vibrations moved six crystals' entropies by up to 1.6%, and their lowest optical modes by up to 7%, but in 39 whose first cell had forces of over 0.04 eV/Å it moved the entropy by up to 6%, and in 17 of those a low mode by 10 to 58%. ", "For a random 30 early molecules of over 35 atoms, a longer search of the gas's shapes, from another seed, gained at most 0.6 kJ/mol (0.3% of the static energy). "], "spin": {"net_unpaired_electrons": "0", "about": "No other spin of the crystal's own molecule was calculated."}, "sublimation": [{"change": "Hf(C5Me5)(C9H13N2)(Me)2, crystal → Hf(C5Me5)(C9H13N2)(Me)2, gas", "static_energy_kJ_per_mol": {"rev-vdW-DF2": 136.4, "r²SCAN-D4": 119.1, "r²SCAN+rVV10": 141.8, "PBE0-D4": 112.2, "range": "29.6 kJ/mol, 23% of their mean size"}, "enthalpy_at_298_K_kJ_per_mol_guessed_as_2RT_less": {"rev-vdW-DF2": 131.5, "r²SCAN-D4": 114.2, "r²SCAN+rVV10": 136.8, "PBE0-D4": 107.3, "range": "29.5 kJ/mol, 24% of their mean size"}}], "parts_of_the_first_static_energy_kJ_per_mol": {"parting_the_rigid_molecules_in_rev-vdW-DF2": 139.6, "their_relaxing_in_the_gas_in_rev-vdW-DF2": -3.2, "the_D4_term_of_r²SCAN-D4": 81.3, "the_D4_term_of_PBE0-D4": 129.2}, "in_rev-vdW-DF2": {"mean_bonds_Å": {"measured": {"Hf–N": 2.323, "Hf–C": 2.445}, "relaxed_crystal": {"Hf–N": 2.32, "Hf–C": 2.445}, "gas": {"Hf–N": 2.322, "Hf–C": 2.441}}, "crystal": {"density_g_per_cm3": 1.642, "short_contacts_between_molecules_Å": {"H···H": 2.04, "C···H": 2.8, "N···H": 2.91, "Hf···C": 4.2}, "space_group": "P2_1/c", "hall_symbol": "-P 2ybc", "cell_Å_and_degrees": [14.576, 8.31, 17.612, 90.0, 110.806, 90.0], "fractional_sites": "Hf 0.2526 0.3418 0.3155; N 0.1232 0.4413 0.3393; N 0.1702 0.5282 0.2083; C 0.0202 0.5570 0.3951; C 0.0216 0.6567 0.3310; C 0.0835 0.4276 0.3982; C 0.0854 0.5822 0.2978; C 0.1092 0.6196 0.2286; C 0.2857 0.5533 0.1341; C 0.1328 0.7136 0.0863; C 0.1223 0.4149 0.0722; C 0.3659 0.2635 0.5285; C 0.4774 0.1406 0.4136; C 0.2935 0.6202 0.4771; C 0.4886 0.4281 0.2997; C 0.3665 0.7282 0.3369; C 0.1779 0.5545 0.1266; C 0.2775 0.1664 0.2262; C 0.2091 0.1189 0.3670; C 0.3759 0.3532 0.4582; C 0.4283 0.3004 0.4078; C 0.3440 0.5141 0.4354; C 0.4302 0.4291 0.3548; C 0.3769 0.5613 0.3712; H 0.9779 0.5744 0.4344; H 0.9818 0.7686 0.3099; H 0.1023 0.3266 0.4403; H 0.0727 0.7239 0.1922; H 0.3234 0.6618 0.1660; H 0.2901 0.5535 0.0729; H 0.3240 0.4463 0.1665; H 0.1666 0.8184 0.1245; H 0.0529 0.7185 0.0717; H 0.1455 0.7251 0.0286; H 0.1561 0.2983 0.0958; H 0.1232 0.4316 0.0103; H 0.0453 0.4130 0.0687; H 0.4256 0.2972 0.5854; H 0.3697 0.1326 0.5209; H 0.2961 0.2904 0.5368; H 0.4913 0.1107 0.3578; H 0.4324 0.0437 0.4249; H 0.5487 0.1382 0.4644; H 0.2479 0.7129 0.4361; H 0.3479 0.6825 0.5290; H 0.2457 0.5510 0.5014; H 0.4727 0.3216 0.2597; H 0.4743 0.5354 0.2608; H 0.5682 0.4272 0.3355; H 0.3917 0.7368 0.2852; H 0.4115 0.8126 0.3837; H 0.2903 0.7727 0.3166; H 0.3241 0.0678 0.2620; H 0.3108 0.2055 0.1820; H 0.2058 0.1103 0.1912; H 0.1426 0.0719 0.3186; H 0.1902 0.1358 0.4218; H 0.2652 0.0229 0.3809"}, "gas": {"Hf(C5Me5)(C9H13N2)(Me)2": {"search": "The learned potential OrbMol-v2 relaxed 24 shaken starts, with any groups turned, and no other isomer tried. DFT relaxed the shape that it has in the crystal's start, and the potential's lowest. They ended within 0.3 kJ/mol. One ring was then turned halfway to its next atom and it was relaxed again, which gained under 0.3 kJ/mol, if anything.", "ligand_atoms_at_bonding_distance": "Hf has 7 C and 2 N", "dipole_D": 3.53, "structure_Å": "Hf -0.531 -0.299 -0.028; N -0.294 1.179 -1.681; N 1.582 -0.733 -1.114; C -0.200 3.006 -3.035; C 1.063 2.396 -3.069; C -0.996 2.230 -2.177; C 0.976 1.273 -2.225; C 1.895 0.241 -1.936; C 2.646 -2.337 0.435; C 3.926 -1.609 -1.558; C 1.899 -3.035 -1.870; C 0.475 -1.505 3.225; C 2.247 0.898 1.912; C -2.558 -0.738 2.870; C 0.282 3.057 0.831; C -2.719 2.116 1.472; C 2.514 -1.903 -1.028; C -0.913 -2.520 0.154; C -2.649 -0.247 -0.751; C -0.025 -0.322 2.451; C 0.756 0.726 1.867; C -1.401 0.033 2.315; C -0.142 1.732 1.388; C -1.475 1.307 1.669; H -0.517 3.895 -3.573; H 1.936 2.706 -3.639; H -2.040 2.380 -1.910; H 2.863 0.271 -2.448; H 3.228 -1.600 1.006; H 3.169 -3.304 0.493; H 1.662 -2.451 0.903; H 4.374 -0.734 -1.060; H 3.952 -1.452 -2.647; H 4.564 -2.480 -1.343; H 0.911 -3.321 -1.490; H 2.553 -3.922 -1.844; H 1.791 -2.714 -2.918; H 0.310 -1.351 4.306; H 1.551 -1.670 3.078; H -0.047 -2.434 2.947; H 2.687 1.057 0.914; H 2.743 0.030 2.365; H 2.507 1.780 2.523; H -2.336 -1.813 2.938; H -3.462 -0.619 2.255; H -2.805 -0.387 3.888; H 1.125 2.961 0.129; H -0.536 3.555 0.294; H 0.605 3.730 1.646; H -3.602 1.480 1.326; H -2.641 2.784 0.601; H -2.907 2.752 2.355; H -1.837 -2.638 0.750; H -0.169 -3.205 0.594; H -1.157 -2.914 -0.852; H -2.621 -0.786 -1.721; H -3.095 0.741 -0.952; H -3.348 -0.799 -0.099"}}}, "run_times": ["r²SCAN single point on a molecule, to choose its spin, in VASP (58 atoms): 70 s on 16 vCPUs (Intel Xeon).", "rev-vdW-DF2 relaxation of a crystal and its cell in VASP (232 atoms): 1,318 s on 32 vCPUs (AMD EPYC).", "single points on a crystal, up to r²SCAN+rVV10, in VASP (232 atoms): 623 s on 32 vCPUs (AMD EPYC).", "single points on a crystal, up to PBE0, in VASP (232 atoms): 2,255 s on 32 vCPUs (AMD EPYC).", "rev-vdW-DF2 single point on a molecule in its crystal's shape, in VASP (58 atoms): 141 s on 16 vCPUs (Intel Xeon).", "a search of a molecule's shapes, with the learned potential OrbMol-v2 (58 atoms): 210 s on 8 vCPUs (AMD EPYC).", "rev-vdW-DF2 relaxation of a molecule in VASP, 3 runs (58 atoms): 693 to 2,062 s each on 16 vCPUs (AMD EPYC).", "single points on a molecule, up to r²SCAN+rVV10, in VASP (58 atoms): 725 s on 16 vCPUs (Intel Xeon).", "single points on a molecule, up to PBE0, in VASP (58 atoms): 376 s on 16 vCPUs (AMD EPYC)."]}